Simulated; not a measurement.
{"material": "Al₀.₀₆₂₅Ga₀.₉₃₇₅N/Al₀.₇₅Ga₀.₂₅N on Al₀.₅₆₂₅Ga₀.₄₃₇₅N(0001)", "family": "junctions of wurtzite nitrides and oxides", "design": {"substrate": "Al0.5625Ga0.4375N", "face": "0001", "first": "Al0.0625Ga0.9375N", "second": "Al0.75Ga0.25N"}, "junction": "Al₀.₀₆₂₅Ga₀.₉₃₇₅N/Al₀.₇₅Ga₀.₂₅N on Al₀.₅₆₂₅Ga₀.₄₃₇₅N(0001)", "substrate": "Al0.5625Ga0.4375N", "face": "0001", "method": "VASP. Each layer is strained to the substrate's lattice and relaxed in r²SCAN+rVV10. Its band edges are HSE06's, plus the shift that spin–orbit coupling gives the valence edge in r²SCAN. A superlattice of the two, relaxed in r²SCAN, lines them up. An alloy's conduction edge is the centre of its lowest unfolded valley.", "check_against_measurements": {"summary": "Against ten measured wurtzite junctions, all with GaN or ZnO as one side, changes in the barrier for holes were worse than predicting none. That comes from ScAlN on GaN, which missed a second-hand value (Jin et al., 2020, as quoted by Lonergan et al., 2026) by 0.79 eV. Our DFT code gives the same barrier within 0.01, and the cause is unchecked. Scandium was left out of these rules after that was seen. The other nine missed by 0.07 on average, where their measured barriers average only 0.11 and none is over 0.25, so they miss the bar too. Of four barriers for electrons, two came out at about half the measured value, and one at over twice it. Larger barriers are unchecked, and the gaps weren't scored.", "properties": {"barrier for electrons": {"bar": "missed, with only four measured junctions against the six needed, which were 0.18 eV off on barriers that average 0.33", "least_change_taken_as_resolved": "0.35 eV"}, "barrier for holes": {"bar": "missed, with an error in a change of 0.25 eV, or 0.09 without one junction with scandium, where predicting no change has 0.17 and the bar is half of that", "least_change_taken_as_resolved": "0.35 eV"}}, "failed": {"barrier for holes, counting one junction with scandium, which was then left out of the family": "an error in a change of 0.25 eV, against a bar of 0.09 and 0.17 for predicting no change"}}, "limits": "The atoms are at rest and the interfaces abrupt. Each layer is taken as coherent and uniform, whether or not it could be grown so. This method's gaps are mostly too small, by up to about 0.3 eV in cubic III–V compounds, 0.5 in cubic II–VI ones and 0.9 in ZnO, so it can close a narrow gap that is really open. On this polar face the layers' polarisation gives them fields. The barriers are the steps at the interfaces, without those. An alloy's small cell can split its top valence bands without any strain, which lifts its valence edge. The small cell also mixes the valleys, so the conduction edge can lie 0.3 eV above the cell's lowest level, and is then uncertain by about 0.1. The line-up is the mean over two cuts of the alloy's cell, of which the first is shown.", "definition": "A barrier is the step in energy that a carrier meets in passing from the first layer into the second, as the mean of the superlattice's two interfaces. For electrons it is the second layer's conduction edge less the first's, and for holes the first layer's valence edge less the second's.", "barriers_eV": {"HSE06": {"electrons": 0.857, "holes": 0.545}, "HSE06 with spin–orbit coupling": {"electrons": 0.857, "holes": 0.547}}, "alignment_as_calculated": "of type I, with both carriers in the first layer", "fields_along_0001_in_the_superlattices_layers_MV_per_cm": [-3.5, 3.5], "first_layer": {"material": "Al0.0625Ga0.9375N", "cell": "one special quasirandom structure of 32 atoms", "unstrained_a_by_Vegards_law_A": 3.177, "mean_strain_in_plane_percent": -1.26, "strain_along_growth_axis_percent": 0.65, "mean_tensile_stress_in_plane_GPa": -5.9, "mean_bond_lengths_A": {"Al–N": 1.883, "Ga–N": 1.934}, "band_gap_eV": {"HSE06": 3.424, "HSE06 with spin–orbit coupling": 3.422}, "HSE06_valleys_above_conduction_edge_eV": {"Γ": [0.0], "U": [1.98, 1.98, 1.98], "K": [2.7], "M": [3.12, 3.12, 3.12]}, "r2SCAN_splitting_of_top_two_valence_bands_by_strain_and_the_cells_low_symmetry_eV": 0.005, "structure_before_relaxing": {"cell_A": [[6.274, 0.0, 0.0], [-3.137, 5.433, 0.0], [0.0, 0.0, 10.415]], "symbols": ["Al", "N", "Ga", "N", "Ga", "N", "Ga", "N", "Ga", "N", "Ga", "N", "Ga", "N", "Ga", "N", "Ga", "N", "Ga", "N", "Ga", "N", "Ga", "N", "Ga", "N", "Ga", "N", "Ga", "N", "Ga", "N"], "positions_A": [[-0.0, 1.811, 1.302], [-0.0, 1.811, 3.255], [1.568, 0.906, 3.906], [1.568, 0.906, 0.651], [-0.0, 1.811, 6.509], [-0.0, 1.811, 8.462], [1.568, 0.906, 9.113], [1.568, 0.906, 5.858], [-1.568, 4.528, 1.302], [-1.568, 4.528, 3.255], [-0.0, 3.622, 3.906], [-0.0, 3.622, 0.651], [-1.568, 4.528, 6.509], [-1.568, 4.528, 8.462], [-0.0, 3.622, 9.113], [-0.0, 3.622, 5.858], [3.137, 1.811, 1.302], [3.137, 1.811, 3.255], [4.706, 0.906, 3.906], [4.706, 0.906, 0.651], [3.137, 1.811, 6.509], [3.137, 1.811, 8.462], [4.706, 0.906, 9.113], [4.706, 0.906, 5.858], [1.568, 4.528, 1.302], [1.568, 4.528, 3.255], [3.137, 3.622, 3.906], [3.137, 3.622, 0.651], [1.568, 4.528, 6.509], [1.568, 4.528, 8.462], [3.137, 3.622, 9.113], [3.137, 3.622, 5.858]]}, "structure_after_relaxing": {"cell_A": [[6.274, 0.0, 0.0], [-3.137, 5.433, 0.0], [0.0, 0.0, 10.403]], "symbols": ["Al", "N", "Ga", "N", "Ga", "N", "Ga", "N", "Ga", "N", "Ga", "N", "Ga", "N", "Ga", "N", "Ga", "N", "Ga", "N", "Ga", "N", "Ga", "N", "Ga", "N", "Ga", "N", "Ga", "N", "Ga", "N"], "positions_A": [[-0.0, 1.811, 1.297], [-0.0, 1.811, 3.189], [1.562, 0.909, 3.894], [1.534, 0.926, 0.667], [0.0, 1.811, 6.507], [-0.0, 1.811, 8.449], [1.566, 0.907, 9.117], [1.566, 0.907, 5.842], [-1.568, 4.528, 1.303], [-1.569, 4.528, 3.248], [-0.0, 3.615, 3.894], [0.0, 3.582, 0.667], [-1.566, 4.529, 6.505], [-1.565, 4.53, 8.454], [-0.0, 3.619, 9.117], [0.0, 3.62, 5.842], [3.137, 1.81, 1.303], [3.137, 1.811, 3.248], [4.712, 0.909, 3.894], [4.74, 0.926, 0.667], [3.137, 1.809, 6.505], [3.137, 1.808, 8.454], [4.708, 0.907, 9.117], [4.708, 0.907, 5.842], [1.568, 4.528, 1.303], [1.569, 4.528, 3.248], [3.137, 3.622, 3.907], [3.137, 3.622, 0.645], [1.566, 4.529, 6.505], [1.565, 4.53, 8.454], [3.137, 3.622, 9.105], [3.137, 3.622, 5.853]]}}, "second_layer": {"material": "Al0.75Ga0.25N", "cell": "one special quasirandom structure of 32 atoms", "unstrained_a_by_Vegards_law_A": 3.122, "mean_strain_in_plane_percent": 0.48, "strain_along_growth_axis_percent": -0.12, "mean_tensile_stress_in_plane_GPa": 2.5, "mean_bond_lengths_A": {"Al–N": 1.896, "Ga–N": 1.947}, "band_gap_eV": {"HSE06": 4.827, "HSE06 with spin–orbit coupling": 4.826}, "HSE06_valleys_above_conduction_edge_eV": {"Γ": [0.0], "U": [1.17, 1.18, 1.17], "K": [1.5], "M": [1.92, 1.94, 1.92]}, "r2SCAN_splitting_of_top_two_valence_bands_by_strain_and_the_cells_low_symmetry_eV": 0.147, "structure_before_relaxing": {"cell_A": [[6.274, 0.0, 0.0], [-3.137, 5.433, 0.0], [0.0, 0.0, 10.017]], "symbols": ["Al", "N", "Al", "N", "Al", "N", "Ga", "N", "Al", "N", "Ga", "N", "Al", "N", "Al", "N", "Al", "N", "Al", "N", "Al", "N", "Ga", "N", "Al", "N", "Al", "N", "Ga", "N", "Al", "N"], "positions_A": [[-0.0, 1.811, 1.252], [-0.0, 1.811, 3.13], [1.568, 0.906, 3.756], [1.568, 0.906, 0.626], [-0.0, 1.811, 6.261], [-0.0, 1.811, 8.139], [1.568, 0.906, 8.765], [1.568, 0.906, 5.635], [-1.568, 4.528, 1.252], [-1.568, 4.528, 3.13], [-0.0, 3.622, 3.756], [-0.0, 3.622, 0.626], [-1.568, 4.528, 6.261], [-1.568, 4.528, 8.139], [-0.0, 3.622, 8.765], [-0.0, 3.622, 5.635], [3.137, 1.811, 1.252], [3.137, 1.811, 3.13], [4.706, 0.906, 3.756], [4.706, 0.906, 0.626], [3.137, 1.811, 6.261], [3.137, 1.811, 8.139], [4.706, 0.906, 8.765], [4.706, 0.906, 5.635], [1.568, 4.528, 1.252], [1.568, 4.528, 3.13], [3.137, 3.622, 3.756], [3.137, 3.622, 0.626], [1.568, 4.528, 6.261], [1.568, 4.528, 8.139], [3.137, 3.622, 8.765], [3.137, 3.622, 5.635]]}, "structure_after_relaxing": {"cell_A": [[6.274, 0.0, 0.0], [-3.137, 5.433, 0.0], [0.0, 0.0, 10.034]], "symbols": ["Al", "N", "Al", "N", "Al", "N", "Ga", "N", "Al", "N", "Ga", "N", "Al", "N", "Al", "N", "Al", "N", "Al", "N", "Al", "N", "Ga", "N", "Al", "N", "Al", "N", "Ga", "N", "Al", "N"], "positions_A": [[0.001, 1.814, 1.25], [0.003, 1.772, 3.14], [1.569, 0.903, 3.745], [1.571, 0.908, 0.692], [0.001, 1.806, 6.243], [-0.001, 1.849, 8.136], [1.571, 0.908, 8.768], [1.568, 0.901, 5.655], [-1.571, 4.525, 1.238], [-1.604, 4.548, 3.13], [-0.002, 3.623, 3.741], [-0.003, 3.62, 0.648], [-1.574, 4.528, 6.255], [-1.572, 4.489, 8.158], [-0.007, 3.62, 8.774], [-0.034, 3.605, 5.687], [3.135, 1.816, 1.261], [3.134, 1.812, 3.161], [4.706, 0.906, 3.733], [4.703, 0.91, 0.703], [3.137, 1.813, 6.229], [3.137, 1.853, 8.124], [4.703, 0.914, 8.781], [4.707, 0.941, 5.633], [1.571, 4.522, 1.234], [1.603, 4.544, 3.133], [3.139, 3.622, 3.737], [3.14, 3.616, 0.644], [1.575, 4.528, 6.26], [1.57, 4.49, 8.217], [3.143, 3.618, 8.777], [3.173, 3.606, 5.63]]}}, "superlattice_before_relaxing": {"cell_A": [[6.274, 0.0, 0.0], [-3.137, 5.433, 0.0], [0.0, 0.0, 30.656]], "symbols": ["Al", "N", "Ga", "N", "Ga", "N", "Ga", "N", "Ga", "N", "Ga", "N", "Ga", "N", "Ga", "N", "Ga", "N", "Ga", "N", "Ga", "N", "Ga", "N", "Ga", "N", "Ga", "N", "Ga", "N", "Ga", "N", "Al", "N", "Ga", "N", "Ga", "N", "Ga", "N", "Ga", "N", "Ga", "N", "Ga", "N", "Ga", "N", "Al", "N", "Al", "N", "Al", "N", "Ga", "N", "Al", "N", "Ga", "N", "Al", "N", "Al", "N", "Al", "N", "Al", "N", "Al", "N", "Ga", "N", "Al", "N", "Al", "N", "Ga", "N", "Al", "N", "Al", "N", "Al", "N", "Al", "N", "Ga", "N", "Al", "N", "Al", "N", "Al", "N", "Al", "N"], "positions_A": [[0.0, 1.811, 1.297], [0.0, 1.811, 3.189], [1.562, 0.909, 3.894], [1.534, 0.926, 0.667], [0.0, 1.811, 6.507], [0.0, 1.811, 8.449], [1.566, 0.907, 9.117], [1.566, 0.907, 5.842], [-1.568, 4.528, 1.303], [-1.569, 4.528, 3.248], [-0.0, 3.615, 3.894], [-0.0, 3.582, 0.667], [-1.566, 4.529, 6.505], [-1.565, 4.53, 8.454], [-0.0, 3.619, 9.117], [-0.0, 3.62, 5.842], [3.137, 1.81, 1.303], [3.137, 1.811, 3.248], [4.712, 0.909, 3.894], [4.74, 0.926, 0.667], [3.137, 1.809, 6.505], [3.137, 1.808, 8.454], [4.708, 0.907, 9.117], [4.708, 0.907, 5.842], [1.568, 4.528, 1.303], [1.569, 4.528, 3.248], [3.137, 3.622, 3.907], [3.137, 3.622, 0.645], [1.566, 4.529, 6.505], [1.565, 4.53, 8.454], [3.137, 3.622, 9.105], [3.137, 3.622, 5.853], [0.0, 1.811, 11.7], [0.0, 1.811, 13.593], [1.562, 0.909, 14.298], [1.534, 0.926, 11.07], [-1.568, 4.528, 11.707], [-1.569, 4.528, 13.651], [-0.0, 3.615, 14.298], [-0.0, 3.582, 11.07], [3.137, 1.81, 11.707], [3.137, 1.811, 13.651], [4.712, 0.909, 14.298], [4.74, 0.926, 11.07], [1.568, 4.528, 11.707], [1.569, 4.528, 13.651], [3.137, 3.622, 14.31], [3.137, 3.622, 11.048], [0.001, 1.814, 16.855], [0.003, 1.772, 18.744], [1.569, 0.903, 19.35], [1.571, 0.908, 16.297], [0.001, 1.806, 21.847], [-0.001, 1.849, 23.741], [1.571, 0.908, 24.373], [1.568, 0.901, 21.26], [-1.571, 4.525, 16.843], [-1.604, 4.548, 18.734], [-0.002, 3.623, 19.346], [-0.003, 3.62, 16.253], [-1.574, 4.528, 21.86], [-1.572, 4.489, 23.763], [-0.007, 3.62, 24.378], [-0.034, 3.605, 21.292], [3.135, 1.816, 16.865], [3.134, 1.812, 18.765], [4.706, 0.906, 19.338], [4.703, 0.91, 16.308], [3.137, 1.813, 21.833], [3.137, 1.853, 23.729], [4.703, 0.914, 24.386], [4.707, 0.941, 21.238], [1.571, 4.522, 16.839], [1.603, 4.544, 18.738], [3.139, 3.622, 19.342], [3.14, 3.616, 16.249], [1.575, 4.528, 21.865], [1.57, 4.49, 23.821], [3.143, 3.618, 24.381], [3.173, 3.606, 21.234], [0.001, 1.814, 26.889], [0.003, 1.772, 28.779], [1.569, 0.903, 29.384], [1.571, 0.908, 26.331], [-1.571, 4.525, 26.877], [-1.604, 4.548, 28.769], [-0.002, 3.623, 29.38], [-0.003, 3.62, 26.287], [3.135, 1.816, 26.9], [3.134, 1.812, 28.8], [4.706, 0.906, 29.372], [4.703, 0.91, 26.342], [1.571, 4.522, 26.874], [1.603, 4.544, 28.772], [3.139, 3.622, 29.376], [3.14, 3.616, 26.284]]}, "superlattice_after_relaxing": {"cell_A": [[6.274, 0.0, 0.0], [-3.137, 5.433, 0.0], [0.0, 0.0, 30.656]], "symbols": ["Al", "N", "Ga", "N", "Ga", "N", "Ga", "N", "Ga", "N", "Ga", "N", "Ga", "N", "Ga", "N", "Ga", "N", "Ga", "N", "Ga", "N", "Ga", "N", "Ga", "N", "Ga", "N", "Ga", "N", "Ga", "N", "Al", "N", "Ga", "N", "Ga", "N", "Ga", "N", "Ga", "N", "Ga", "N", "Ga", "N", "Ga", "N", "Al", "N", "Al", "N", "Al", "N", "Ga", "N", "Al", "N", "Ga", "N", "Al", "N", "Al", "N", "Al", "N", "Al", "N", "Al", "N", "Ga", "N", "Al", "N", "Al", "N", "Ga", "N", "Al", "N", "Al", "N", "Al", "N", "Al", "N", "Ga", "N", "Al", "N", "Al", "N", "Al", "N", "Al", "N"], "positions_A": [[-0.0, 1.802, 1.283], [-0.0, 1.806, 3.183], [1.563, 0.91, 3.882], [1.533, 0.925, 0.632], [-0.0, 1.811, 6.498], [-0.0, 1.811, 8.45], [1.566, 0.906, 9.114], [1.567, 0.907, 5.839], [-1.575, 4.533, 1.292], [-1.572, 4.528, 3.243], [-0.0, 3.613, 3.876], [-0.0, 3.583, 0.696], [-1.566, 4.528, 6.495], [-1.566, 4.529, 8.456], [-0.0, 3.619, 9.114], [-0.0, 3.619, 5.836], [3.137, 1.81, 1.277], [3.137, 1.811, 3.234], [4.711, 0.909, 3.883], [4.74, 0.925, 0.631], [3.137, 1.808, 6.498], [3.137, 1.807, 8.458], [4.708, 0.906, 9.114], [4.707, 0.907, 5.84], [1.574, 4.533, 1.292], [1.571, 4.529, 3.243], [3.137, 3.62, 3.894], [3.137, 3.624, 0.615], [1.566, 4.528, 6.495], [1.565, 4.529, 8.455], [3.137, 3.622, 9.103], [3.137, 3.621, 5.85], [-0.0, 1.811, 11.703], [-0.0, 1.812, 13.604], [1.563, 0.91, 14.303], [1.533, 0.925, 11.077], [-1.567, 4.528, 11.709], [-1.568, 4.527, 13.663], [0.0, 3.614, 14.311], [-0.0, 3.582, 11.077], [3.137, 1.81, 11.706], [3.137, 1.811, 13.659], [4.711, 0.91, 14.305], [4.741, 0.925, 11.077], [1.567, 4.528, 11.709], [1.568, 4.528, 13.663], [3.137, 3.621, 14.316], [3.137, 3.623, 11.055], [0.001, 1.806, 16.85], [0.003, 1.769, 18.736], [1.57, 0.904, 19.352], [1.568, 0.908, 16.265], [0.001, 1.807, 21.853], [-0.0, 1.85, 23.741], [1.571, 0.908, 24.383], [1.569, 0.903, 21.257], [-1.571, 4.531, 16.843], [-1.603, 4.552, 18.729], [-0.002, 3.623, 19.347], [0.001, 3.619, 16.277], [-1.574, 4.529, 21.864], [-1.572, 4.489, 23.763], [-0.007, 3.62, 24.388], [-0.034, 3.605, 21.289], [3.136, 1.809, 16.852], [3.135, 1.809, 18.752], [4.705, 0.908, 19.344], [4.706, 0.908, 16.27], [3.137, 1.815, 21.84], [3.137, 1.854, 23.73], [4.703, 0.915, 24.393], [4.707, 0.943, 21.238], [1.571, 4.53, 16.847], [1.603, 4.549, 18.737], [3.141, 3.622, 19.338], [3.137, 3.62, 16.275], [1.576, 4.528, 21.871], [1.571, 4.49, 23.823], [3.143, 3.619, 24.391], [3.173, 3.605, 21.228], [0.0, 1.815, 26.899], [0.001, 1.774, 28.781], [1.566, 0.907, 29.392], [1.572, 0.908, 26.337], [-1.57, 4.524, 26.893], [-1.601, 4.547, 28.782], [0.0, 3.621, 29.407], [-0.003, 3.621, 26.29], [3.137, 1.817, 26.914], [3.136, 1.812, 28.809], [4.708, 0.906, 29.39], [4.702, 0.911, 26.344], [1.57, 4.523, 26.887], [1.601, 4.546, 28.779], [3.137, 3.623, 29.387], [3.14, 3.617, 26.29]]}, "run_times": ["r²SCAN+rVV10 relaxation of a strained layer in VASP, 2 runs (32 atoms): 1,011 to 1,037 s each on 16 vCPUs (AMD EPYC, Intel Xeon).", "r²SCAN and HSE06 levels of a strained layer in VASP, 2 runs (32 atoms): 936 to 2,609 s each on 16 vCPUs (AMD EPYC).", "r²SCAN levels of a strained layer, without and with spin–orbit coupling, in VASP, 2 runs (32 atoms): 372 to 1,240 s each on 16 vCPUs (AMD EPYC).", "r²SCAN relaxation of the superlattice in VASP, 2 runs (96 atoms): 1,094 to 1,655 s each on 60 vCPUs (AMD EPYC, Intel Xeon)."]}